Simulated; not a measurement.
{"formula": "CsSbO2", "space_group": "C2/c", "property": "surface energy and band edges", "of": {"face": "(1 1 0)", "termination": "Cs, with O at 0.79 Å beneath it as cut"}, "method": {"name": "r²SCAN on a slab, with HSE06 for the band edges that are marked so", "program": "dft", "known_error": "In our tests on ten faces, ionisation energies were on average 0.4 eV off in HSE06 and 0.8 in r²SCAN, and up to 1.1 and 1.7 too low (MgO), and seven faces' affinities 0.3 and 0.4 eV off on average, and up to 0.9 and 1.2; the surface energy is untested."}, "notes": ["The cut breaks 11.8 Cs–O (3.00 to 3.17 Å) bonds per nm², for the two new faces together.", "The slab is bare and stoichiometric. A learned potential (PET-OMat) chose its cut and starting positions, from which r²SCAN relaxed it, with its middle held. A reconstruction may have been missed.", "The values leave out spin–orbit coupling.", "The remaining notes are on the crystal's structure and ground state.", "The gap in r²SCAN is typically 20 to 30% too narrow, by our tests."], "structure": {"cell": {"a": 8.119, "b": 10.004, "c": 5.583, "beta": 121.77}, "sites": [["Cs", "4e", 0, 0.1478, 0.25], ["Sb", "4e", 0, 0.5797, 0.25], ["O", "8f", 0.1706, 0.4577, 0.2012]], "relaxed_in": "r²SCAN", "starting_structure": "a measured one from the Crystallography Open Database", "slab": {"atoms": 32, "thickness_A": 22.7, "surface_cell": {"a": 5.58, "b": 6.44, "gamma": 70.6}}}, "values": {"surface_energy_J_per_m2": 0.21, "ionisation_energy_eV": 3.22, "electron_affinity_eV": 0.46, "ionisation_energy_hse06_eV": 3.64, "electron_affinity_hse06_eV": 0.22, "tensile_surface_stress_averaged_over_directions_N_per_m": 0.2, "outer_atoms_move_out_from_slab_middle_A": {"Cs": -0.13}}, "ground_state": {"method": "r²SCAN", "program": "dft", "energy_above_hull_meV_per_atom": 0, "magnetic_order": "none"}, "run_times": {"this_property": ["The learned potential PET-OMat, first guess at the structure, which DFT may not use (8 atoms): 9 s on 4 vCPUs (Intel Xeon).", "The learned potential PET-OMat, screening and relaxations of candidate slabs, 3 runs (at most 128 atoms): from 54 s (1 face) to 2.6 min (12 faces) on 16 vCPUs (AMD EPYC), summing to 4.5 min.", "r²SCAN relaxation in a fixed cell, 6 runs (9 k-points, cell with vacuum): from 10 s (32 atoms, 5 steps) to 33 s (40 atoms, 4 steps) on 16 vCPUs, summing to 1.8 min.", "r²SCAN single point, 7 runs: from 7 s (8 atoms, 60 k-points) to 30 s (24 atoms, 12 k-points, cell with vacuum) on 4 vCPUs (Intel Xeon), summing to 2.1 min.", "r²SCAN single point, 5 runs (cell with vacuum): from 8 s (24 atoms, 16 k-points) to 27 s (40 atoms, 12 k-points) on 16 vCPUs, summing to 77 s.", "r²SCAN single point with band energies, 3 runs (cell with vacuum): from 20 s (32 atoms, 16 k-points, bands at 29 k-points) to 55 s (32 atoms, 12 k-points, bands at 29 k-points) on 16 vCPUs, summing to 2.0 min.", "r²SCAN single point with band energies, 2 runs (8 atoms, bands at 1 k-point): 6 s (36 k-points) and 8 s (60 k-points) on 4 vCPUs (Intel Xeon).", "HSE06 single point with band energies (8 atoms, 60 k-points, bands at 3 k-points): 12 s on 16 vCPUs (Intel Xeon).", "HSE06 single point, 3 runs (24 atoms, cell with vacuum): from 13 s (4 k-points) to 49 s (6 k-points) on 16 vCPUs, summing to 99 s.", "Together these used 3.2 vCPU-hours.", "These runs were for 3 cuts of its faces together."]}}